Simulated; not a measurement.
{"formula": "Ca2CdTeO6", "space_group": "P2_1/c", "property": "band gap under pressure", "method": {"name": "r²SCAN, from cells of slightly less and more volume with the shape and atoms relaxed, at 0 K", "program": "dft", "known_error": "In our tests of r²SCAN on nine mostly stiff crystals without moments, the gap's dE/d ln V was on average 1.0 eV from the measured one and its dE/dP 7 meV per GPa, though a soft crystal's error per GPa can be many times that."}, "notes": ["The slopes leave out spin–orbit coupling, which can change them.", "The remaining notes are on the crystal's structure and ground state.", "The gap in r²SCAN is typically 20 to 30% too narrow, by our tests."], "values": {"gap_slope_with_pressure_meV_per_GPa": 46.3, "gap_slope_with_log_volume_eV": -6.15, "least_direct_gap_slope_with_log_volume_eV": -6.1, "hydrostatic_bulk_modulus_GPa": 133}, "structure": {"cell": {"a": 5.541, "b": 5.798, "c": 9.644, "beta": 124.38}, "sites": [["Ca", "4e", 0.2279, 0.058, 0.7452], ["Cd", "2a", 0, 0, 0], ["Te", "2d", 0.5, 0, 0.5], ["O", "4e", 0.1656, 0.1772, 0.4503], ["O", "4e", 0.2608, 0.7247, 0.4296], ["O", "4e", 0.3885, 0.0547, 0.2733]], "relaxed_in": "r²SCAN", "starting_structure": "a calculated one from the Open Quantum Materials Database"}, "ground_state": {"method": "r²SCAN", "program": "dft", "energy_above_hull_meV_per_atom": 0, "band_gap_eV": 2.79, "band_gap_with_spin_orbit_eV": 2.79, "magnetic_order": "none"}, "notes_on_the_results": {"notes": ["With 2% less and more volume (steps of 0.02 in ln V), and the shape and atoms relaxed, the pressure changes by +2.78 and −2.54 GPa, which is a bulk modulus of 133 GPa. Each 1% of volume changes a by 0.34%, b by 0.24% and c by 0.43%, and the angles too.", "The r²SCAN gap changes by +122 meV when squeezed and by −124 meV when stretched, so dE/d ln V is −6.15 eV and dE/dP is 46.3 meV per GPa.", "The least direct gap changes by +122 meV when squeezed and by −122 meV when stretched, so its dE/d ln V is −6.10 eV and its dE/dP is 45.9 meV per GPa."]}, "run_times": {"this_property": ["r²SCAN relaxation in a fixed cell, 9 runs (20 atoms, 150 k-points): from 13 s (1 step) to 28 s (4 steps) on 16 vCPUs (AMD EPYC), summing to 2.8 min.", "r²SCAN single point with band energies, 3 runs (20 atoms, 36 k-points): from 10 s (bands at 55 k-points) to 11 s (bands at 61 k-points) on 16 vCPUs (AMD EPYC), summing to 31 s.", "Together these used 53 vCPU-minutes."]}}